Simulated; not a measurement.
{"formula": "Pd3Te2", "space_group": "R32", "property": "surface energy and work function", "of": {"face": "(0 1 -1 2)", "terminations": ["half a plane of Pd, with Pd at 0.82 Å and Te at 1.59 Å beneath it as cut", "half a plane of Pd, with Pd at 0.81 Å and Te at 1.59 Å beneath it as cut"]}, "method": {"name": "r²SCAN on a slab", "program": "dft", "known_error": "In our r²SCAN tests, work functions were 0.2 eV too low on average and up to 0.7 (37 faces of 16 crystals), and five elements' mean surface energies within 21% of measurement; compounds' are untested."}, "notes": ["The surface stress is rough: in our test on one face of a metal, it went from 0.8 to 1.9 N/m with the mesh and the thickness.", "The cut leaves half of one plane on each side, and a face that ends in a whole plane can have very different values.", "The cut breaks 12.4 Pd–Pd (2.88 to 2.89 Å) and 12.4 Pd–Te (2.68 to 2.69 Å) bonds per nm², for the two new faces together.", "The slab's two sides differ, so its energy and stress are their means, and any pair of numbers is in the order of the terminations.", "The slab is bare and stoichiometric. A learned potential (PET-OMat) chose its cut and starting positions, from which r²SCAN relaxed it, with its middle held. A reconstruction may have been missed, and no other thickness was tried.", "The values leave out spin–orbit coupling."], "caution": "Some of these results are doubtful; see the notes after them.", "values": {"mean_surface_energy_J_per_m2": 0.62, "work_function_eV": [4.79, 4.79], "mean_tensile_surface_stress_averaged_over_directions_N_per_m": 0.8, "outer_atoms_move_out_from_slab_middle_A": [{"Pd": -1.98}, {"Pd": -1.99}]}, "structure": {"cell": {"a": 6.8, "c": 8.066}, "sites": [["Pd", "9d", 0.2451, 0, 0], ["Te", "6c", 0, 0, 0.2611]], "relaxed_in": "r²SCAN", "starting_structure": "a calculated one from the Open Quantum Materials Database", "slab": {"atoms": 50, "thickness_A": 16.6, "surface_cell": {"a": 4.76, "b": 13.6, "gamma": 90.0}}}, "ground_state": {"method": "r²SCAN", "program": "dft", "energy_above_hull_meV_per_atom": 0, "magnetic_order": "none"}, "notes_on_the_results": {"notes": ["Relaxing forms new Pd–Pd bonds of 2.64 Å in place of severed ones.", "It moves Pd atoms by up to 2.5 Å, so the values are of a face that has rearranged, and may no longer end as it was cut."]}, "run_times": {"this_property": ["The learned potential PET-OMat, first guess at the structure, which DFT may not use (5 atoms): 10 s on 4 vCPUs (AMD EPYC).", "The learned potential PET-OMat, screening and relaxations of candidate slabs, 3 runs (at most 112 atoms): from 42 s (1 face) to 3.0 min (12 faces) on 16 vCPUs, summing to 4.4 min.", "r²SCAN relaxation in a fixed cell, 4 runs (cell with vacuum): from 24 s (15 atoms, 64 k-points, 4 steps) to 3.2 min (50 atoms, 24 k-points, 6 steps) on 16 vCPUs, summing to 7.8 min.", "r²SCAN single point, 6 runs: from 30 s (15 atoms, 144 k-points, cell with vacuum) to 4.0 min (50 atoms, 60 k-points, cell with vacuum) on 16 vCPUs (AMD EPYC), summing to 11 min.", "r²SCAN single point, 2 runs (5 atoms): 72 s (2,016 k-points) and 2.5 min (2,160 k-points) on 4 vCPUs (AMD EPYC).", "Together these used 6.4 vCPU-hours.", "These runs were for 4 cuts of its faces together."]}}